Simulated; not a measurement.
{"formula": "TlHBr", "space_group": "Immm", "property": "electric field gradients and quadrupole couplings", "method": {"name": "r²SCAN+rVV10", "program": "dft", "known_error": "In our tests on 74 crystals, 83 quadrupole couplings of various elements lay typically 10% from the measured ones, and within 25% four times in five, though small ones can be far off."}, "notes": ["The gradients are for atoms at rest. Vzz is the tensor's principal value of largest size. A coupling is the size of eQVzz/h, for the isotope's tabulated quadrupole moment Q (Stone, IAEA, INDC(NDS)-0833, 2021).", "Spin–orbit coupling is left out, which can move the gradients at and beside Tl. In our tests it moved some heavy elements' by next to nothing, and Bi's in Bi₂Se₃ by over half.", "We haven't compared a gradient at Tl with measurement, so the known error doesn't cover it.", "Our tests had no ²H.", "The remaining notes are on the crystal's structure and ground state.", "Without spin–orbit coupling, the gap in r²SCAN+rVV10 of a halide of Tl or Pb is typically about 10% too narrow.", "With spin–orbit coupling a gap in r²SCAN+rVV10 is usually too narrow, so it needn't be nearer the real one than the gap without."], "structure": {"cell": {"a": 4.522, "b": 4.714, "c": 15.287}, "sites": [["Tl", "4i", 0, 0, 0.3631], ["H", "4e", 0.4172, 0, 0], ["Br", "4i", 0, 0, 0.1625]], "relaxed_in": "r²SCAN+rVV10", "starting_structure": "a calculated one from the Alexandria database"}, "values": {"sites": {"Tl": {"Vzz_1e21_V_per_m2": -3.25, "asymmetry": 0.46}, "H": {"Vzz_1e21_V_per_m2": 3.1, "asymmetry": 0.02, "isotope": "2H", "quadrupole_coupling_size_MHz": 0.215, "highest_NQR_line_MHz": 0.162}, "Br": {"Vzz_1e21_V_per_m2": 1.08, "asymmetry": 0.65, "Vzz_axis": "along b", "isotope": "79Br", "quadrupole_coupling_size_MHz": 8.06, "highest_NQR_line_MHz": 4.3}}}, "ground_state": {"method": "r²SCAN+rVV10", "program": "dft", "energy_above_hull_meV_per_atom": 51, "magnetic_order": "none"}, "notes_on_the_results": {"notes": ["By Löwdin's projections, Br's p orbital along the axis of Vzz holds 1.78 electrons, and the two across it 1.80 each on average. These counts move charge from anions to cations, so they compare only between sites with like neighbours, and to about 0.03 electron. In our tests an imbalance of under 0.2 electron followed the gradient poorly."]}, "run_times": {"this_property": ["r²SCAN+rVV10 single point with electric field gradients (6 atoms, 240 k-points): 12 s on 4 vCPUs (Intel Xeon).", "r²SCAN+rVV10 single point (6 atoms, 240 k-points): 13 s on 4 vCPUs (Intel Xeon).", "Together these used 1.7 vCPU-minutes."]}}